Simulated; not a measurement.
{"formula": "HfNbCu2Si4", "space_group": "P4mm", "property": "plasma frequency and Fermi velocity", "method": {"name": "r²SCAN", "program": "The DFT code and BoltzTraP2 26.3.1", "known_error": "In our tests on 28 metals, its plasma frequencies missed the measured ones by 13% in the median and were mostly too high, most of all in the magnets Fe and FeSn, at 1.7 and 2.6 times the measured."}, "notes": ["BoltzTraP2 interpolated the bands from 420 irreducible k-points. The sums over the Fermi surface are at 300 K, without spin–orbit coupling. The plasma frequency is Drude's, unscreened. All electrons are taken to have one mean free path λ, which isn't calculated. Correlations that make electrons heavier are left out."], "values": {"plasma_frequency_eV": 3.06, "rms_fermi_velocity_1e5_m_per_s": 5.49, "resistivity_times_mean_free_path_1e-16_ohm_m2": 30.2, "lowest_plasma_frequency_eV": 1.55, "highest_plasma_frequency_eV": 3.59, "resistivity_times_mean_free_path_along_best_axis_1e-16_ohm_m2": 22.4, "resistivity_times_mean_free_path_along_worst_axis_1e-16_ohm_m2": 101}, "structure": {"cell": {"a": 3.613, "c": 8.885}, "sites": [["Hf", "1a", 0, 0, 0], ["Nb", "1b", 0.5, 0.5, 0.4612], ["Cu", "2c", 0.5, 0, 0.7287], ["Si", "1a", 0, 0, 0.5516], ["Si", "1b", 0.5, 0.5, 0.9046], ["Si", "2c", 0.5, 0, 0.2369]], "relaxed_in": "r²SCAN", "starting_structure": "a calculated one from the Open Quantum Materials Database"}, "ground_state": {"method": "r²SCAN", "program": "dft", "energy_above_hull_meV_per_atom": 4, "magnetic_order": "none"}, "notes_on_the_results": {"notes": ["The plasma frequency is 3.59 eV in the ab plane and 1.55 along c, with a root mean square of 3.06. On their own k-mesh, these sums have 0.17 states per eV and atom at the Fermi level.", "The resistivity times λ is 22.4 × 10⁻¹⁶ Ω m² in the ab plane and 101 along c, with a harmonic mean of 30.2."]}, "run_times": {"this_property": ["r²SCAN single point with band energies, 2 runs (8 atoms, 384 k-points): 20 s (bands at 75 k-points) and 20 s (bands at 168 k-points) on 4 vCPUs (AMD EPYC).", "r²SCAN single point with band energies, 3 runs (8 atoms, 384 k-points): from 12 s (bands at 420 k-points) to 16 s (bands at 320 k-points) on 16 vCPUs (AMD EPYC), summing to 43 s.", "BoltzTraP2, band interpolation and Boltzmann transport, 3 runs (8 atoms, 3 bands): from 3 s (75 irreducible k-points) to 4 s (420 irreducible k-points) on 4 vCPUs (AMD EPYC), summing to 11 s.", "Together these used 15 vCPU-minutes."]}}